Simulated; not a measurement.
{"formula": "Ir3PtB3", "space_group": "R-3", "property": "electric field gradients and quadrupole couplings", "method": {"name": "r²SCAN", "program": "dft", "known_error": "These runs use's own PAW data, which differ from the ground state's."}, "notes": ["The gradients are for atoms at rest. Vzz is the tensor's principal value of largest size. A coupling is the size of eQVzz/h, for the isotope's tabulated quadrupole moment Q (Stone, IAEA, INDC(NDS)-0833, 2021).", "Spin–orbit coupling is left out, which can move the gradients at and beside Ir and Pt. In our tests it moved some heavy elements' by next to nothing, and Bi's in Bi₂Se₃ by over half.", "We haven't compared a gradient at Pt with measurement, so the known error doesn't cover it."], "caution": "Some of these results are doubtful; see the notes after them.", "structure": {"cell": {"a": 6.083, "c": 16.222}, "sites": [["Ir", "18f", 0.0128, 0.3111, 0.1106], ["Pt", "6c", 0, 0, 0.3313], ["B", "18f", 0.0151, 0.3695, 0.9152]], "relaxed_in": "r²SCAN", "starting_structure": "a calculated one from the Alexandria database"}, "values": {"sites": {"Ir": {"Vzz_1e21_V_per_m2": 13.3, "asymmetry": 0.61, "Vzz_axis": "at 40° to its shortest bond (to B)", "isotope": "191Ir", "quadrupole_coupling_size_MHz": 263, "highest_NQR_line_MHz": 140}, "Pt": {"Vzz_1e21_V_per_m2": 0.52, "asymmetry": 0.0}, "B": {"Vzz_1e21_V_per_m2": 0.98, "asymmetry": 0.46, "isotope": "11B", "quadrupole_coupling_size_MHz": 0.961, "highest_NQR_line_MHz": 0.497}}}, "ground_state": {"method": "r²SCAN", "program": "dft", "energy_above_hull_meV_per_atom": 93, "magnetic_order": "none"}, "notes_on_the_results": {"notes": ["By Löwdin's projections in the DFT code, Ir's d orbitals hold 7.82 electrons, and dxy + dx²−y² − (dxz + dyz)/2 − dz² is −0.09, with z along the axis of Vzz. These counts move charge from anions to cations, so they compare only between sites with like neighbours, and to about 0.03 electron. A positive imbalance makes Vzz more positive, but uneven p orbitals, which aren't counted, often outweigh it.", "The gradient at Pt is what is left of large parts that cancel.", "The gradient at Ir is less sure than the known error says.", "At Pt and B, a coarser mesh of k-points may change the gradient by up to a quarter, or by 0.04 × 10²¹ V/m² where it is small."]}, "run_times": {"this_property": ["r²SCAN single point with electric field gradients (14 atoms, 11×11×11 k-mesh): 82 s on 4 vCPUs (Intel Xeon).", "r²SCAN single point with electric field gradients on a coarser k-mesh as a check (14 atoms, 8×8×8 k-mesh): 39 s on 4 vCPUs (Intel Xeon).", "r²SCAN single point (14 atoms, 8×8×8 k-mesh): 11 s on 16 vCPUs (Intel Xeon).", "Together these used 11 vCPU-minutes."]}}